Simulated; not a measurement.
{"formula": "La8PtSe4S3", "space_group": "R-3m", "property": "plasma frequency and Fermi velocity", "method": {"name": "r²SCAN+rVV10", "program": "The DFT code and BoltzTraP2 26.3.1", "known_error": "In our tests on 28 metals, its plasma frequencies missed the measured ones by 13% in the median and were mostly too high, most of all in the magnets Fe and FeSn, at 1.7 and 2.6 times the measured."}, "notes": ["BoltzTraP2 interpolated the bands from 1024 irreducible k-points. The sums over the Fermi surface are at 300 K, without spin–orbit coupling. The plasma frequency is Drude's, unscreened. All electrons are taken to have one mean free path λ, which isn't calculated. Correlations that make electrons heavier are left out."], "values": {"plasma_frequency_eV": 2.43, "rms_fermi_velocity_1e5_m_per_s": 3.57, "resistivity_times_mean_free_path_1e-16_ohm_m2": 33.1, "lowest_plasma_frequency_eV": 2.38, "highest_plasma_frequency_eV": 2.54, "resistivity_times_mean_free_path_along_best_axis_1e-16_ohm_m2": 29.1, "resistivity_times_mean_free_path_along_worst_axis_1e-16_ohm_m2": 35.5}, "structure": {"cell": {"a": 8.463, "c": 20.982}, "sites": [["La", "6c", 0, 0, 0.255], ["La", "18h", 0.167, 0.833, 0.5876], ["Pt", "3a", 0, 0, 0], ["Se", "3b", 0, 0, 0.5], ["Se", "9d", 0.5, 0, 0.5], ["S", "9e", 0.5, 0, 0]], "relaxed_in": "r²SCAN+rVV10", "starting_structure": "a calculated one from the Alexandria database"}, "ground_state": {"method": "r²SCAN+rVV10", "program": "dft", "energy_above_hull_meV_per_atom": 10, "magnetic_order": "none"}, "notes_on_the_results": {"notes": ["The plasma frequency is 2.38 eV in the ab plane and 2.54 along c, with a root mean square of 2.43. On their own k-mesh, these sums have 0.48 states per eV and atom at the Fermi level.", "The resistivity times λ is 35.5 × 10⁻¹⁶ Ω m² in the ab plane and 29.1 along c, with a harmonic mean of 33.1."]}, "run_times": {"this_property": ["r²SCAN+rVV10 single point with band energies, 9 runs (16 atoms, 5×5×5 k-mesh): from 15 s (bands at 32 k-points) to 2.1 min (bands at 1,024 k-points) on 16 vCPUs (AMD EPYC), summing to 7.7 min.", "BoltzTraP2, band interpolation and Boltzmann transport, 5 runs (16 atoms): from 3 s (8 bands, 32 irreducible k-points) to 12 s (9 bands, 1,024 irreducible k-points) on 4 vCPUs (AMD EPYC), summing to 25 s.", "Together these used 2.1 vCPU-hours."]}}